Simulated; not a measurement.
{"property": "core-level binding energies and their shifts (XPS)", "surface": "hydroxylated monoclinic ZrO₂(-111), with 4.5 bridging OH per nm²", "species": "MoO2Cl2 (dichlorodioxomolybdenum), adsorbed whole. Its Mo is bonded to 2 O of the surface; 1 of its O is bonded to 1 Zr of the surface; 1 of its Cl is bonded to 1 Zr of the surface. It accepts 2 hydrogen bonds. Within the slab 1 Zr–O bond opened.", "structure_from": "r²SCAN+rVV10 in our DFT code relaxed it, after a search with a learned potential. It's the lowest structure found in which the adsorbate stays whole, and its reactions, which may lead lower, weren't searched for. In that functional it lies at -2.67 eV from the clean slab and the free adsorbate.", "series": ["Core levels after adsorption of compounds of Mo on hydroxylated monoclinic ZrO₂(-111), with 4.5 bridging OH per nm², changing the ligands", "Core levels after adsorption of MoO2Cl2 on hydroxylated crystalline oxides, changing the oxide", "Core levels after adsorption of MoO2Cl2 on monoclinic ZrO₂(-111), changing how the surface is ended"], "slab": "The slab was cut from the bulk crystal, with 3 trilayers, of which the lowest is held. Water was split on it, at places that were sought with the learned potential PET-MAD and ranked in r²SCAN+rVV10. Its back has the same ending, which is held too. Here its cell has 12 H, 80 O, 36 Zr, Mo and 2 Cl in all, on 1.33 nm², which makes 0.75 of the added species per nm². Every OH bridges two Zr, whereas half of those on the like face of HfO₂ are terminal, so the two differ in their sites as well as their cation.", "definition": "A binding energy is the energy that takes one electron out of that atom's core shell, with the other electrons relaxed and the nuclei held, as in the main line of an X-ray photoelectron spectrum (XPS). It counts from the clean face's vacuum level, with the substrate's own lines held where they are on the clean face, as spectra are aligned in practice. A measured spectrum counts from the sample's Fermi level, and so lies several eV lower, so it's the distances between the lines here, the substrate's included, that compare with one. A shift is this line less the other, so that a positive one is a higher binding energy. Its initial-state part is the change in the depth of the shell's Kohn–Sham level without a hole, and its final-state part is the rest, which is negative where the hole is better screened. Satellites, multiplets and vibrations are left out.", "method": "Plane-wave PAW DFT in VASP 6.6.1, in r²SCAN, HSE06 and PBEsol, all on that one structure, with a cutoff of 450 eV, real-space projectors, Gaussian smearing of 0.05 eV, the Γ point, and the Coulomb kernel cut off across the vacuum. The PAW files are H, O, Zr_sv, Mo_sv and Cl_GW. Each energy is the difference of two self-consistent total energies, with and without the hole (ΔSCF). The hole is spherical and has no spin, and the rest of the core is frozen. The runs have no spin. The electron leaves the slab. Our own classical correction turns the thin slab, with a hole in every cell, into a thick solid with one hole. It treats the hole as a charge in a layered dielectric (after Komsa and Pasquarello, Phys. Rev. Lett. 110, 095505, 2013), whose permittivity is the slab's own answer to a field in r²SCAN. With a hole the bands' fillings are held, with few or no empty bands, so VASP's warnings of too few bands and of their order are expected. The energy is minimised until a step gains under 3 meV, or for at most 16 steps (twice, if those still gain over 30), in PBEsol from the ground state's orbitals, and then in each other functional from the last one's. That aims at the state which grows out of the ground state, though where the hole pulls an empty level down, electrons can drift into it. Charges are Bader's, from critic2, and count the hole's own. They're only a rough guide to a shift, since a hole makes its atom's basin swell, and the border between two atoms of one element moves easily. So a species' gain of Bader electrons overstates what the hole draws from the slab, most of all where its atom is bonded to the surface. A bond here is a distance within about 0.4 Å of the sum of two covalent radii.", "scale": "", "known_errors": "Our lab check was on OH, water and small molecules on oxides, half of them on TiO₂. r²SCAN missed 14 measured shifts between two lines of one element in one sample by 0.30 eV on average, or 11% of their mean size (HSE06 by 0.31 eV and PBEsol by 0.29 eV), and by 1.1 at most, and had the right sign in 14 of the 14 of 0.2 eV or more. It missed 4 distances between lines of unlike elements by 0.34 eV on average, or 0.16% (HSE06 by 0.26 eV and PBEsol by 0.53 eV), and by 0.5 at most. That met our own marks. It had no case like this one, with such a species on this sort of substrate, so these values' errors may be larger. A transition metal's own line in a compound is less sure: r²SCAN missed 6 measured shifts of Ti, Cr, Fe and Co between gases by 0.45 eV on average, or 18% (HSE06 by 0.30 eV). The scale of Mo and Zr is set in a metallic crystal, and carries over to other materials less well. On such scales r²SCAN's binding energies of gases were off from measurements by -0.1 to +0.1 eV for Sn, -1.2 to -0.3 eV for Ti, -1.1 to -0.3 eV for Cr, +0.3 to +0.4 eV for Fe and +0.2 to +0.9 eV for Co (at most 0.3%), and no other element was tested. A distance between such a line and another element's has that error too, and shifts between like compounds should be surer. On the molecules by which we chose the PAW files, r²SCAN's shifts differed on average from those of all-electron PySCF, whose whole core relaxes, by 0.17 eV for Mo (3%; 4 molecules; 0.04 eV in the final-state part alone), 0.09 eV for Cl (3%; 7 molecules; 0.03 eV in the final-state part alone), 0.03 eV for O (2%; 8 molecules; 0.05 eV in the final-state part alone) and 0.05 eV for Zr (2%; 4 molecules; 0.05 eV in the final-state part alone). In tests on a few insulators and semiconductors, a line moved by 0.03 eV on average and 0.16 at most with the holes twice as far apart, at the same coverage (21 holes, in PBEsol); by 0.03 eV on average and 0.10 at most with a thicker slab (9 holes, in PBEsol); by 0.01 eV on average and 0.08 at most with a finer k-mesh (15 holes, in PBEsol); by 0.03 eV on average and 0.13 at most with a cutoff of 600 eV and exact projectors (9 holes, in r²SCAN). Between our thin slabs of one compound, the distance of the substrate's own lines from each other varies by up to about 0.4 eV (0.7 in SrTiO₃). No shift of a surface species from a free molecule was checked against measurements, and such a one also has the error of the face's vacuum level. The lines are for this coverage, and include the field of the species in the other cells. In three PBEsol tests outside metals, a quarter of the coverage moved a line by 0.14 to 0.37 eV, or 14 to 27% of the species' change to the vacuum level. A line also depends on its structure: bonds 0.02 Å shorter moved one molecule's Hf 4f by 0.22 eV.", "substrate": {"about": "Its own lines are of a hole on one atom near the clean slab's middle, which is only 5 Å under its outermost atoms, moved by their initial-state shifts to the mean of that element's atoms there.", "binding_energy_eV": {"Zr 3d5/2": {"r²SCAN": 186.1, "HSE06": 186.12, "PBEsol": 185.78}, "O 1s": {"r²SCAN": 534.66, "HSE06": 534.63, "PBEsol": 534.83}}, "standard_deviation_of_those_atoms'_levels_in_r²SCAN_eV": {"Zr": 0.05, "O": 0.22}, "electronic_permittivity_in_the_slab's_middle_in_r²SCAN": 4.9, "change_of_the_vacuum_level_from_the_clean_face's_in_r²SCAN_eV": 0.66}, "lines": [{"line": "Mo 3d5/2", "atom": "Mo1", "which_is": "Mo in MoO2Cl2, bonded to 2 O and 2 Cl, and to 2 O of the surface", "atoms_like_it_with_itself": 1, "bond_lengths_ang": {"O": [1.7, 1.75], "Cl": [2.29, 2.57], "surface O": [2.0, 2.19]}, "height_over_the_clean_face's_outermost_heavy_atom_ang": 1.0, "doubt": "Its energy was slow to settle, probably as electrons drifted into a level that the hole pulls down. So every functional's value may include some or all of that transfer, and a measured line may be split, or lie higher. The functionals differ by over 1 eV, which is far more than usual.", "binding_energy_eV": {"r²SCAN": 237.41, "HSE06": 238.24, "PBEsol": 236.87}, "shifts": [{"from": "free MoO2Cl2's Mo bonded to 2 O and 2 Cl", "eV": {"r²SCAN": -2.21, "HSE06": -2.03, "PBEsol": -2.27}, "initial-state_part_in_r²SCAN_eV": -0.29, "final-state_part_in_r²SCAN_eV": -1.92}], "in_r²SCAN": {"bader_charge_without_and_with_the_hole_e": [2.62, 2.29], "species'_gain_of_bader_electrons_with_the_hole": 0.49, "correction_for_the_hole's_images_already_included_eV": 2.55}}, {"line": "Cl 2p3/2", "atom": "Cl2", "which_is": "Cl in MoO2Cl2, bonded to Mo, and to Zr of the surface", "atoms_like_it_with_itself": 1, "bond_lengths_ang": {"Mo": [2.57], "surface Zr": [2.89]}, "hydrogen_bonds": ["accepted from O, 2.45 Å from the H"], "height_over_the_clean_face's_outermost_heavy_atom_ang": 1.2, "binding_energy_eV": {"r²SCAN": 203.04, "HSE06": 203.08, "PBEsol": 203.1}, "shifts": [{"from": "free MoO2Cl2's Cl bonded to Mo", "eV": {"r²SCAN": -3.51, "HSE06": -3.51, "PBEsol": -3.47}, "initial-state_part_in_r²SCAN_eV": -2.13, "final-state_part_in_r²SCAN_eV": -1.38}], "in_r²SCAN": {"bader_charge_without_and_with_the_hole_e": [-0.67, 0.02], "species'_gain_of_bader_electrons_with_the_hole": 0.21, "correction_for_the_hole's_images_already_included_eV": 2.57}}, {"line": "O 1s", "atom": "O3", "which_is": "O in MoO2Cl2, bonded to Mo, and to Zr of the surface", "atoms_like_it_with_itself": 1, "bond_lengths_ang": {"Mo": [1.75], "surface Zr": [2.24]}, "height_over_the_clean_face's_outermost_heavy_atom_ang": 0.4, "binding_energy_eV": {"r²SCAN": 535.61, "HSE06": 535.67, "PBEsol": 535.68}, "shifts": [{"from": "the substrate's own line", "eV": {"r²SCAN": 0.95, "HSE06": 1.03, "PBEsol": 0.85}, "initial-state_part_in_r²SCAN_eV": 1.22, "final-state_part_in_r²SCAN_eV": -0.27}, {"from": "free MoO2Cl2's O bonded to Mo", "eV": {"r²SCAN": -2.79, "HSE06": -2.77, "PBEsol": -2.79}, "initial-state_part_in_r²SCAN_eV": -1.18, "final-state_part_in_r²SCAN_eV": -1.61}], "in_r²SCAN": {"bader_charge_without_and_with_the_hole_e": [-0.96, -0.65], "species'_gain_of_bader_electrons_with_the_hole": 0.32, "correction_for_the_hole's_images_already_included_eV": 2.57}}, {"line": "Cl 2p3/2", "atom": "Cl4", "which_is": "Cl in MoO2Cl2, bonded to Mo", "atoms_like_it_with_itself": 1, "bond_lengths_ang": {"Mo": [2.29]}, "height_over_the_clean_face's_outermost_heavy_atom_ang": 3.3, "binding_energy_eV": {"r²SCAN": 203.75, "HSE06": 203.82, "PBEsol": 203.78}, "shifts": [{"from": "free MoO2Cl2's Cl bonded to Mo", "eV": {"r²SCAN": -2.8, "HSE06": -2.77, "PBEsol": -2.79}, "initial-state_part_in_r²SCAN_eV": -1.43, "final-state_part_in_r²SCAN_eV": -1.37}], "in_r²SCAN": {"bader_charge_without_and_with_the_hole_e": [-0.49, 0.12], "species'_gain_of_bader_electrons_with_the_hole": 0.28, "correction_for_the_hole's_images_already_included_eV": 2.8}}, {"line": "O 1s", "atom": "O5", "which_is": "O in MoO2Cl2, bonded to Mo", "atoms_like_it_with_itself": 1, "bond_lengths_ang": {"Mo": [1.7]}, "hydrogen_bonds": ["accepted from O, 1.90 Å from the H"], "height_over_the_clean_face's_outermost_heavy_atom_ang": 1.2, "binding_energy_eV": {"r²SCAN": 535.64, "HSE06": 535.74, "PBEsol": 535.68}, "shifts": [{"from": "the substrate's own line", "eV": {"r²SCAN": 0.97, "HSE06": 1.11, "PBEsol": 0.85}, "initial-state_part_in_r²SCAN_eV": 1.35, "final-state_part_in_r²SCAN_eV": -0.38}, {"from": "free MoO2Cl2's O bonded to Mo", "eV": {"r²SCAN": -2.76, "HSE06": -2.7, "PBEsol": -2.78}, "initial-state_part_in_r²SCAN_eV": -1.06, "final-state_part_in_r²SCAN_eV": -1.7}], "in_r²SCAN": {"bader_charge_without_and_with_the_hole_e": [-0.82, -0.57], "species'_gain_of_bader_electrons_with_the_hole": 0.35, "correction_for_the_hole's_images_already_included_eV": 2.58}}, {"line": "Zr 3d5/2", "atom": "Zr6", "which_is": "surface Zr bonded to 6 O, and to O of the species", "atoms_like_it_with_itself": 1, "bond_lengths_ang": {"O": [2.02, 2.12, 2.13, 2.17, 2.18, 2.26], "species O": [2.24]}, "height_over_the_clean_face's_outermost_heavy_atom_ang": -1.8, "binding_energy_eV": {"r²SCAN": 186.22, "HSE06": 186.26, "PBEsol": 185.89}, "shifts": [{"from": "the substrate's own line", "eV": {"r²SCAN": 0.12, "HSE06": 0.14, "PBEsol": 0.11}, "initial-state_part_in_r²SCAN_eV": 0.07, "final-state_part_in_r²SCAN_eV": 0.05}], "in_r²SCAN": {"bader_charge_without_and_with_the_hole_e": [2.64, 2.7], "correction_for_the_hole's_images_already_included_eV": 2.31}}, {"line": "O 1s", "atom": "O7", "which_is": "surface O bonded to 3 Zr, and to Mo of the species", "atoms_like_it_with_itself": 1, "bond_lengths_ang": {"Zr": [2.24, 2.26, 2.49], "species Mo": [2.0]}, "height_over_the_clean_face's_outermost_heavy_atom_ang": -0.8, "binding_energy_eV": {"r²SCAN": 535.23, "HSE06": 535.29, "PBEsol": 535.38}, "shifts": [{"from": "the substrate's own line", "eV": {"r²SCAN": 0.57, "HSE06": 0.65, "PBEsol": 0.55}, "initial-state_part_in_r²SCAN_eV": 0.71, "final-state_part_in_r²SCAN_eV": -0.14}], "in_r²SCAN": {"bader_charge_without_and_with_the_hole_e": [-1.26, -0.81], "correction_for_the_hole's_images_already_included_eV": 2.45}}, {"line": "Zr 3d5/2", "atom": "Zr8", "which_is": "surface Zr bonded to 6 O, and to Cl of the species", "atoms_like_it_with_itself": 1, "bond_lengths_ang": {"O": [2.03, 2.07, 2.07, 2.14, 2.24, 2.34], "species Cl": [2.89]}, "height_over_the_clean_face's_outermost_heavy_atom_ang": -1.5, "binding_energy_eV": {"r²SCAN": 186.22, "HSE06": 186.25, "PBEsol": 185.9}, "shifts": [{"from": "the substrate's own line", "eV": {"r²SCAN": 0.12, "HSE06": 0.13, "PBEsol": 0.11}, "initial-state_part_in_r²SCAN_eV": 0.07, "final-state_part_in_r²SCAN_eV": 0.05}], "in_r²SCAN": {"bader_charge_without_and_with_the_hole_e": [2.64, 2.68], "correction_for_the_hole's_images_already_included_eV": 2.3}}, {"line": "O 1s", "atom": "O9", "which_is": "surface O bonded to H and Zr, and to Mo of the species", "atoms_like_it_with_itself": 1, "bond_lengths_ang": {"H": [0.96], "Zr": [2.14], "species Mo": [2.19]}, "height_over_the_clean_face's_outermost_heavy_atom_ang": 0.8, "binding_energy_eV": {"r²SCAN": 536.15, "HSE06": 536.19, "PBEsol": 536.19}, "shifts": [{"from": "the substrate's own line", "eV": {"r²SCAN": 1.48, "HSE06": 1.55, "PBEsol": 1.36}, "initial-state_part_in_r²SCAN_eV": 0.38, "final-state_part_in_r²SCAN_eV": 1.1}], "in_r²SCAN": {"bader_charge_without_and_with_the_hole_e": [-1.28, -0.85], "correction_for_the_hole's_images_already_included_eV": 2.55}}], "agreement_of_the_functionals": {"shifts_whose_sign_they_agree_on": 11, "shifts_whose_sign_they_disagree_on": 0, "their_mean_span": "0.11 eV, or 6% of the shifts' mean size"}, "clean_face's_top_atoms'_binding_energies_in_r²SCAN_eV": ["O bonded to H and 2 Zr, 0.0 Å deep: 535.68", "O bonded to H and 2 Zr, 0.3 Å deep: 536.22", "Zr bonded to 7 O, 1.2 Å deep: 186.55", "O bonded to 3 Zr, 1.2 Å deep: 534.07", "Zr bonded to 6 O, 1.7 Å deep: 185.88", "O bonded to 4 Zr, 2.6 Å deep: 534.58", "Zr bonded to 7 O, 2.0 Å deep: 186.24", "O bonded to 3 Zr, 1.8 Å deep: 534.34", "O bonded to 3 Zr, 2.8 Å deep: 534.17"], "structure": {"about": "In Å, with z along the outward normal. The atoms with lines are numbered, and the rest of the species and the slab's nearest atoms follow.", "cell_ang": [[11.97, 0.0, 0.0], [-4.981, 11.115, 0.0], [0.0, 0.0, 24.0]], "atoms": ["Mo1 0.00 0.00 0.00", "Cl2 2.10 -1.47 0.12", "O3 -1.26 1.02 -0.67", "Cl4 0.14 0.56 2.22", "O5 -0.85 -1.47 0.13", "Zr6 -1.34 0.46 -2.84", "O7 0.65 -0.07 -1.89", "Zr8 1.31 -2.09 -2.59", "O9 1.35 1.70 -0.21", "H 1.25 2.41 0.43", "H -2.36 -2.26 -0.70", "O -3.21 -0.14 -2.40", "O 1.24 -2.45 -4.59", "O 3.25 -1.44 -2.90", "O 0.01 -3.58 -1.98", "O -2.42 2.28 -2.90", "O -0.82 -1.53 -3.38", "Zr 1.84 2.09 -2.26", "O 2.51 -3.83 -2.27", "O -1.66 0.38 -4.98", "O 0.04 2.01 -3.53", "H 3.32 0.53 -0.61", "O 3.55 0.98 -1.43", "H 4.81 -1.51 -0.59", "O -2.92 -2.72 -1.35", "O 0.68 3.90 -1.93", "O 2.79 1.19 -3.87", "Zr -4.41 1.66 -2.72", "Zr 4.44 -3.23 -2.77", "Zr -0.51 -1.48 -5.48", "O 3.20 3.63 -2.29", "Zr -1.12 3.87 -3.02", "Zr 0.99 -5.48 -2.29"]}, "run_times": ["the ground state of a slab in VASP, in PBEsol and then r²SCAN and then HSE06, with its answer to a field (131 atoms): 4,710 s on 16 vCPUs (AMD EPYC).", "a core hole of a slab in VASP, in PBEsol and then r²SCAN and then HSE06, 9 runs (131 atoms): 1,838 to 3,391 s each on 16 vCPUs (AMD EPYC, Intel Xeon)."]}